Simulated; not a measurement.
{"formula": "Ag2GaAlSe4", "space_group": "I-4", "property": "point defect", "of": {"defect": "Si on Ga's site"}, "method": {"name": "HSE06 supercell at one k-point, with the atoms held where r²SCAN+rVV10 left them after a search in PBEsol, and corrected for its size", "program": "VASP 6.6.1, with our DFT code for the band gap and the permittivities, and pydefect 0.10.1 for the correction", "known_error": "Twenty donors' levels were 0.13 eV from measured ones on average, but the eight deeper than 0.1 eV were 0.3 off and the worst 1.2."}, "notes": ["Charges from +1 to −1 were calculated, in a supercell of 48 atoms whose images lie 10.9 Å apart. There, at one mean-value k-point, away from Γ, VASP relaxed twelve defect structures with PBEsol, and then, with r²SCAN+rVV10, the best at each charge that the defect held. A relaxation stops, often at its first step in the second functional, once it is predicted to gain under 4 meV more in the first or 8 meV in the second, and that gain is counted. One that runs out of steps may have up to 50 meV left. The size correction (after Kumagai and Oba) uses a static permittivity of 9.2 to 9.4 by axis.", "Only the nearest neighbours are listed, so longer bonds may be left out.", "A shallow level's depth isn't the hybrid's own, since the model takes its mass and permittivity from the study in r²SCAN.", "The remaining notes are on the crystal's structure and ground state.", "r²SCAN+rVV10 puts Cu's and Ag's filled d levels too high, so such a compound's gap is typically 0.6 to 1.1 eV too narrow, and can close."], "values": {"host_band_gap_eV": 1.88, "stable_charges": [1, 0], "transition_levels": [{"charges": "+1/0", "above_valence_band_eV": 1.86, "below_conduction_band_eV": 0.02, "kind": "shallow donor"}]}, "structure": {"cell": {"a": 5.985, "c": 10.886}, "sites": [["Ag", "2a", 0, 0, 0], ["Ag", "2c", 0, 0.5, 0.25], ["Ga", "2b", 0, 0, 0.5], ["Al", "2d", 0, 0.5, 0.75], ["Se", "8g", 0.2163, 0.2509, 0.6259]], "relaxed_in": "r²SCAN+rVV10", "starting_structure": "a calculated one from the Open Quantum Materials Database"}, "ground_state": {"method": "r²SCAN+rVV10", "program": "our DFT code", "energy_above_hull_meV_per_atom": 1, "magnetic_order": "none"}, "notes_on_the_results": {"notes": ["VASP then ran HSE06 on three of the defect's structures and on the perfect cell, with the atoms held. Those are the states that were stable in r²SCAN or might become so, and the hybrid hasn't tested any other charge. The valence-band top is the perfect cell's highest level, moved by r²SCAN's step from its k-point to the true top, and the gap of 1.9 eV is HSE06's by our DFT code.", "As the Fermi level rises through the gap, the defect's charge goes from +1 to 0. (+1/0) is shallow: no deeper state of its electron was found, and a hydrogen-like model with a calculated band mass of 0.15 free-electron masses binds it by roughly 0.023 eV. No negative state was found to be stable in the gap (though the crossing (+1/−1) lies only 0.18 eV inside the conduction band).", "Counting from the valence-band top, the study from r²SCAN+rVV10's energies, in the same gap, has (+1/0) shallow, about 0.023 eV from the conduction-band bottom by a hydrogen-like model.", "At a charge of +1, it has 4 Se at 2.30 Å, where Ga had 4 Se at 2.41 Å."]}, "run_times": {"this_property": ["Our DFT code, r²SCAN single point, 2 runs (8 atoms): 8 s (4×4×4 k-mesh) and 15 s (200 k-points) on 4 vCPUs (AMD EPYC).", "Our DFT code, r²SCAN single point with band energies, 3 runs (8 atoms): from 9 s (4×4×4 k-mesh, bands at 3 k-points) to 21 s (4×4×4 k-mesh, bands at 62 k-points) on 4 vCPUs (AMD EPYC), summing to 40 s.", "Our DFT code, HSE06 single point with band energies (8 atoms, 75 k-points, bands at 2 k-points): 57 s on 16 vCPUs (AMD EPYC).", "Our DFT code, r²SCAN DFPT Γ-point phonons, permittivity and Born charges with their ground state (8 atoms, 128 k-points, further k-points of its own for the field's response): 78 s on 16 vCPUs (AMD EPYC).", "pydefect, finite-size charge corrections, 16 runs: 2 to 3 s each on 4 vCPUs, summing to 36 s.", "Its runs, timed or not, include those on the perfect crystal, and the semilocal search for the defect's structures."]}}